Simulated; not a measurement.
{"formula": "LaBr3", "space_group": "Cmcm", "property": "Bader charges", "method": {"name": "r²SCAN+rVV10, with Bader's analysis of the density", "program": "our DFT code", "known_error": "In our tests on over 100 crystals, our DFT code's and VASP's mean charges of an element differed by 0.01 e in the median, and by about 0.3 e at most, in perchlorates, where our DFT code's match a calculation with all the electrons."}, "notes": ["A Bader charge is not an oxidation state: in a salt it's usually smaller, and in an alloy it also counts how the atoms share the space.", "Our own script averages the atoms' charges, and gives any maximum of the density on a bond between two like atoms of a non-metal or metalloid to those atoms.", "The remaining notes are on the crystal's structure and ground state.", "The gap of a halide in r²SCAN+rVV10 is typically 25 to 35% too narrow, by our tests."], "structure": {"cell": {"a": 4.258, "b": 12.436, "c": 9.263}, "sites": [["La", "4c", 0, 0.2453, 0.25], ["Br", "4c", 0, 0.5781, 0.25], ["Br", "8f", 0, 0.143, 0.5636]], "relaxed_in": "r²SCAN+rVV10", "starting_structure": "a calculated one from the Alexandria database"}, "values": {"mean_charges_e": {"La": 2.01, "Br": -0.67}, "mean_basin_volumes_Å3": {"La": 21.0, "Br": 33.9}}, "ground_state": {"method": "r²SCAN+rVV10", "program": "our DFT code", "energy_above_hull_meV_per_atom": 15, "magnetic_order": "none"}, "notes_on_the_results": {"notes": ["The remaining notes are on the crystal's structure and ground state.", "The crystal lies 15 meV per atom above another structure of this formula, a measured one (COD 1540318) in space group P6_3/m."]}, "run_times": {"this_property": ["Our DFT code, r²SCAN+rVV10 single point with Bader charges (8 atoms, 162 k-points): 18 s on 4 vCPUs (Intel Xeon)."]}}